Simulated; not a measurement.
{"material": "amorphous SiO₂/largely crystalline HfO₂ with an oxide layer of 75% Al and 25% B", "family": "dipole layers between amorphous silica and largely crystalline hafnia", "design": {"dopant": "Al", "codopant": "B", "share": 25}, "added_cations_1e14_per_cm2": {"Al": 5.44, "B": 1.81}, "method": "Learned potentials made this structure. NEP89 quenched the two films, and PET-MAD relaxed them, and then, with every mass set to 25 u, melted the middle of the stack at 5000 K, held it at 3200 K for 4.5 ps, cooled it to 1400 K in 9 ps and then to 100 K, and relaxed it. r²SCAN at 500 eV (PAW, Γ point, dipole correction) then relaxed it for up to 12 steps, towards 0.12 eV/Å. Atoms tagged 0 stayed where the potentials put them, and those tagged 2 moved as one body. The undoped stacks' and crystalline oxides' values were calculated beforehand in the DFT code, with the same PAW files. A threshold shift is the vacuum step of a blank, which is the same stack with a layer of HfO₂, less this stack's.", "check_against_measurements": "This method missed its check: for six elements, differences between mean shifts were 0.32 V off, where 0.25 was allowed and predicting no change gives 0.44. That supports a large change's direction, and not its size. The other quantities are unchecked. Measured with Al alone, in other stacks: +40 mV for each 10¹⁴/cm² (Suarez-Segovia et al., IEEE Electron Device Letters), and +0.12 V for 0.56 nm of its oxide (Zheng et al., IEEE Transactions on Electron Devices, 2022). No measured shift was compared for B.", "limits": "There is no silicon channel, gate metal or fixed charge, and the layer was put at the interface by hand. The potentials have no explicit long-range electrostatics. PET-MAD's energies favour large dipoles more than r²SCAN's do, so it probably exaggerates differences between layers. The slab's free faces can set its gap. The melt's height is fixed by an assumed volume for each oxide, which the added thickness mostly repeats.", "note": "This is one small glass. Its step scatters from glass to glass by 0.6 to 1.2 V, depending on the layer, so only the mean of many is a prediction. A state's shares are as the DFT code divides it among the atoms, and another division would give other shares.", "zero_of_the_shifts": "The blank only adds HfO₂ to HfO₂, which should shift nothing, yet its vacuum step lies 0.26 ± 0.05 V from that of the stack with no layer, for an unknown cause. So the zero of these shifts is unsure by about that much, and those from the blank were mostly more negative than the measured ones.", "threshold_shift_of_all_cells_V": {"mean": 0.13, "standard_error": 0.077, "cells": 128, "mean_from_the_stack_with_no_layer": 0.394}, "r2SCAN": {"vacuum_step_hafnia_less_silica_eV": -2.532, "slab_gap_eV": 3.73, "highest_filled_state_shares": {"O": 0.95, "Si": 0.01, "Hf": 0.03, "Al": 0.01, "B": 0.0}, "lowest_empty_state_shares": {"O": 0.39, "Si": 0.0, "Hf": 0.61, "Al": 0.0, "B": 0.0}, "threshold_shift_V": 1.387, "largest_force_left_eV_per_angstrom": 0.322, "dopants": {"Al": {"effective_coordination_number": 4.26, "oxygen_bond_angstrom": 1.805, "share_of_its_oxygens_on_Si": 0.5, "share_of_its_oxygens_on_Hf": 0.5}, "B": {"effective_coordination_number": 2.99, "oxygen_bond_angstrom": 1.368, "share_of_its_oxygens_on_Si": 0.0, "share_of_its_oxygens_on_Hf": 0.83}}, "Si_O_Si_bridges": 40, "oxygens_on_one_Si": 16, "O_O_bonds": 0}, "structure_from_the_learned_potentials": {"cell_angstrom": [10.5, 10.5, 28.0], "elements": "O O O O O O O O O Si O O Si Si O Si Si Si O O O O O O O Si O O O O O Si O O O O O O O O O O Si Si Si O Si O O O Si O O O Si Si O O Si Si Si O Si O Si Si O O Si O Si Si O Hf O O Hf Hf Hf O O Hf Hf O O O O Hf O O O O Hf Hf Hf Hf Hf O O O O Hf Hf O O O Hf O Hf O O O Hf Hf O O Hf O O Hf O Hf O O O Hf Hf O O O O O O Hf O O O O O O O O O O Al O O O Al Al O O O O O O Al B Al B Al O O O", "tags": "01101110110101000101001000100111001000011100110111111101000100000100111121112212122111121122111111222112222212221121222222121221111122122212111111111111111111111111", "positions_angstrom": [[2.528, 2.356, 7.61], [2.8, 7.985, 10.874], [9.731, 0.462, 10.517], [9.384, 2.866, 5.338], [9.888, 3.956, 11.497], [0.713, 5.204, 12.982], [2.018, 0.143, 11.329], [5.701, 1.542, 7.996], [5.086, 1.478, 10.415], [1.668, 7.543, 9.838], [9.777, 0.232, 5.607], [1.012, 6.128, 10.4], [1.121, 2.605, 8.384], [9.881, 0.459, 12.12], [4.651, 5.591, 5.068], [5.046, 5.304, 8.222], [5.757, 1.38, 6.383], [9.713, 9.548, 9.643], [10.267, 6.33, 7.423], [2.051, 8.785, 13.642], [6.161, 8.542, 7.725], [0.676, 4.146, 8.228], [3.755, 3.186, 15.592], [8.3, 8.687, 6.056], [2.06, 7.514, 8.208], [2.782, 2.344, 5.992], [4.394, 10.016, 12.224], [6.246, 7.569, 5.282], [6.214, 5.723, 7.19], [8.495, 8.824, 10.348], [0.535, 8.703, 9.87], [10.486, 5.559, 11.546], [2.756, 3.814, 5.304], [6.211, 10.37, 5.908], [7.464, 2.62, 9.801], [10.495, 1.789, 7.543], [9.468, 9.701, 8.062], [2.093, 6.323, 5.899], [4.251, 1.66, 5.77], [5.39, 9.249, 9.961], [2.882, 2.583, 12.226], [6.906, 7.032, 10.109], [6.706, 8.83, 6.228], [8.045, 3.649, 5.924], [5.359, 10.46, 11.016], [6.813, 0.163, 11.74], [3.29, 5.213, 5.886], [10.213, 7.812, 14.786], [0.415, 1.764, 12.418], [4.736, 6.696, 9.01], [7.055, 0.674, 13.224], [5.369, 3.979, 9.131], [7.289, 8.025, 12.546], [9.266, 6.639, 11.684], [1.117, 7.121, 6.937], [0.509, 9.03, 14.021], [1.428, 1.684, 5.343], [7.371, 4.934, 5.096], [9.78, 4.975, 8.189], [1.814, 1.697, 11.384], [6.162, 5.963, 5.585], [6.855, 2.518, 5.948], [9.676, 9.382, 6.491], [8.59, 4.231, 7.364], [10.389, 1.69, 5.911], [5.838, 7.89, 9.199], [3.717, 4.89, 7.417], [0.492, 8.458, 6.246], [8.011, 7.551, 11.201], [9.025, 5.172, 9.57], [5.934, 2.437, 9.34], [8.909, 7.004, 15.344], [3.564, 9.212, 22.932], [5.125, 4.301, 16.601], [8.868, 3.332, 18.219], [3.689, 6.034, 19.234], [1.815, 2.812, 22.502], [1.816, 8.061, 22.5], [7.397, 4.202, 13.852], [7.067, 6.771, 22.868], [2.919, 2.111, 17.977], [3.564, 5.397, 21.401], [5.315, 8.06, 22.5], [5.16, 4.523, 13.639], [0.277, 10.361, 14.968], [5.295, 0.602, 16.916], [7.061, 5.677, 19.193], [0.069, 0.147, 21.401], [0.455, 1.764, 17.151], [8.699, 0.858, 13.236], [0.063, 3.962, 22.925], [5.314, 9.527, 21.112], [1.946, 3.197, 16.528], [5.068, 1.5, 18.758], [5.586, 6.949, 18.856], [9.907, 1.525, 15.372], [1.811, 0.562, 18.558], [3.631, 0.109, 19.328], [0.066, 6.773, 22.868], [3.567, 1.522, 22.874], [1.816, 4.276, 21.11], [6.828, 9.747, 16.67], [4.217, 2.47, 13.681], [8.818, 9.531, 21.108], [1.818, 1.549, 20.92], [8.819, 6.802, 20.914], [8.815, 2.81, 22.495], [0.066, 9.214, 22.926], [8.856, 1.432, 18.65], [7.062, 3.96, 22.921], [5.312, 1.548, 20.914], [7.066, 1.521, 22.865], [8.882, 5.264, 18.416], [1.868, 6.467, 18.636], [5.315, 6.799, 20.916], [1.813, 4.939, 17.34], [5.314, 2.81, 22.495], [8.815, 4.279, 21.107], [8.821, 1.551, 20.912], [0.065, 5.396, 21.4], [1.818, 6.798, 20.917], [7.066, 0.144, 21.399], [6.78, 3.935, 15.84], [3.565, 3.963, 22.928], [6.687, 10.076, 14.387], [7.064, 5.396, 21.4], [3.565, 0.145, 21.406], [9.185, 6.347, 16.823], [1.496, 8.594, 18.401], [2.842, 7.544, 16.875], [4.949, 8.868, 15.774], [6.438, 8.594, 18.22], [1.818, 9.525, 21.108], [8.817, 8.063, 22.496], [7.004, 0.734, 19.085], [3.565, 6.771, 22.872], [0.066, 1.521, 22.872], [5.313, 4.277, 21.106], [10.44, 0.354, 19.284], [7.066, 9.212, 22.925], [5.336, 3.359, 18.287], [0.941, 2.873, 14.807], [0.114, 5.621, 19.279], [8.433, 0.63, 16.733], [2.805, 9.262, 12.058], [1.397, 2.294, 9.946], [5.28, 6.311, 16.984], [7.303, 4.379, 11.958], [0.093, 3.556, 13.234], [6.562, 8.25, 14.043], [3.645, 0.842, 14.52], [6.269, 2.068, 13.578], [10.273, 9.478, 12.629], [9.096, 3.129, 14.218], [8.285, 5.91, 14.369], [3.674, 5.702, 15.059], [4.265, 7.227, 15.779], [4.685, 5.688, 14.132], [4.03, 10.376, 15.842], [2.291, 8.705, 17.31], [8.269, 3.954, 10.595], [2.566, 9.974, 16.84], [7.655, 8.111, 15.545], [5.323, 6.943, 14.155]]}, "structure_after_r2SCAN": {"cell_angstrom": [10.5, 10.5, 28.0], "elements": "O O O O O O O O O Si O O Si Si O Si Si Si O O O O O O O Si O O O O O Si O O O O O O O O O O Si Si Si O Si O O O Si O O O Si Si O O Si Si Si O Si O Si Si O O Si O Si Si O Hf O O Hf Hf Hf O O Hf Hf O O O O Hf O O O O Hf Hf Hf Hf Hf O O O O Hf Hf O O O Hf O Hf O O O Hf Hf O O Hf O O Hf O Hf O O O Hf Hf O O O O O O Hf O O O O O O O O O O Al O O O Al Al O O O O O O Al B Al B Al O O O", "tags": "01101110110101000101001000100111001000011100110111111101000100000100111121112212122111121122111111222112222212221121222222121221111122122212111111111111111111111111", "positions_angstrom": [[2.528, 2.356, 7.61], [2.786, 8.08, 10.887], [9.777, 0.644, 10.391], [9.384, 2.866, 5.338], [9.81, 4.117, 11.454], [0.67, 5.431, 12.881], [2.423, 0.364, 11.47], [5.701, 1.542, 7.996], [4.966, 1.488, 10.415], [1.662, 7.662, 9.815], [9.777, 0.232, 5.607], [0.94, 6.278, 10.33], [1.121, 2.605, 8.384], [9.918, 0.711, 11.982], [4.651, 5.591, 5.068], [5.046, 5.304, 8.222], [5.757, 1.38, 6.383], [9.74, 9.671, 9.627], [10.267, 6.33, 7.423], [2.023, 8.961, 13.664], [6.161, 8.542, 7.725], [0.676, 4.146, 8.228], [3.621, 3.557, 15.344], [8.3, 8.687, 6.056], [2.06, 7.514, 8.208], [2.782, 2.344, 5.992], [4.666, 9.729, 12.336], [6.246, 7.569, 5.282], [6.214, 5.723, 7.19], [8.52, 9.014, 10.391], [0.606, 8.895, 9.869], [10.4, 5.746, 11.467], [2.756, 3.814, 5.304], [6.211, 10.37, 5.908], [7.391, 2.663, 9.884], [10.495, 1.789, 7.543], [9.468, 9.701, 8.062], [2.093, 6.323, 5.899], [4.251, 1.66, 5.77], [5.299, 9.31, 9.905], [2.87, 2.999, 12.04], [6.918, 7.191, 10.098], [6.706, 8.83, 6.228], [8.045, 3.649, 5.924], [5.354, 10.481, 10.983], [6.806, 0.361, 11.607], [3.29, 5.213, 5.886], [10.062, 8.146, 14.651], [0.51, 1.926, 12.324], [4.741, 6.69, 9.034], [7.074, 1.112, 12.986], [5.337, 3.98, 9.136], [7.189, 8.287, 12.514], [9.207, 6.829, 11.662], [1.117, 7.121, 6.937], [0.46, 9.306, 13.948], [1.428, 1.684, 5.343], [7.371, 4.934, 5.096], [9.78, 4.975, 8.189], [1.937, 1.857, 11.368], [6.162, 5.963, 5.585], [6.855, 2.518, 5.948], [9.676, 9.382, 6.491], [8.59, 4.231, 7.364], [10.389, 1.69, 5.911], [5.798, 7.928, 9.18], [3.717, 4.89, 7.417], [0.492, 8.458, 6.246], [7.954, 7.758, 11.221], [8.99, 5.277, 9.532], [5.884, 2.441, 9.346], [8.654, 7.465, 15.137], [3.422, 9.894, 22.663], [4.95, 4.796, 16.29], [8.748, 3.891, 17.946], [3.522, 6.652, 18.969], [1.674, 3.494, 22.232], [1.674, 8.742, 22.23], [7.347, 4.557, 13.702], [6.925, 7.453, 22.599], [2.787, 2.602, 17.709], [3.423, 6.078, 21.132], [5.174, 8.742, 22.231], [5.075, 4.978, 13.452], [0.241, 10.648, 14.874], [5.209, 1.076, 16.639], [6.899, 6.261, 18.956], [-0.073, 0.829, 21.132], [0.336, 2.246, 16.941], [8.717, 1.21, 13.012], [-0.079, 4.644, 22.656], [5.172, 10.209, 20.843], [1.824, 3.688, 16.3], [4.938, 2.044, 18.449], [5.423, 7.502, 18.549], [9.852, 1.84, 15.186], [1.67, 1.043, 18.286], [3.505, 0.687, 19.076], [-0.076, 7.455, 22.599], [3.425, 2.204, 22.605], [1.674, 4.958, 20.841], [6.768, 10.197, 16.323], [4.23, 2.96, 13.441], [8.676, 10.213, 20.839], [1.676, 2.231, 20.651], [8.677, 7.484, 20.644], [8.674, 3.492, 22.225], [-0.076, 9.896, 22.656], [8.72, 2.001, 18.399], [6.921, 4.642, 22.652], [5.17, 2.23, 20.645], [6.925, 2.203, 22.596], [8.729, 5.81, 18.24], [1.721, 7.04, 18.317], [5.174, 7.481, 20.647], [1.705, 5.453, 17.104], [5.172, 3.492, 22.226], [8.673, 4.961, 20.837], [8.679, 2.233, 20.643], [-0.077, 6.078, 21.13], [1.676, 7.48, 20.647], [6.924, 0.826, 21.13], [6.582, 4.23, 15.6], [3.424, 4.645, 22.658], [6.633, 10.618, 14.187], [6.923, 6.078, 21.13], [3.424, 0.827, 21.136], [8.919, 6.87, 16.654], [1.364, 9.22, 18.062], [2.707, 8.09, 16.577], [4.838, 9.337, 15.341], [6.239, 9.151, 17.926], [1.676, 10.206, 20.839], [8.675, 8.745, 22.227], [6.874, 1.35, 18.881], [3.423, 7.453, 22.602], [-0.076, 2.203, 22.602], [5.171, 4.959, 20.836], [10.303, 0.938, 19.046], [6.924, 9.894, 22.656], [5.104, 3.926, 18.02], [0.906, 3.159, 14.608], [-0.015, 6.253, 19.02], [8.349, 1.073, 16.52], [2.874, 9.306, 12.111], [1.422, 2.262, 9.912], [5.157, 6.826, 16.686], [7.235, 4.714, 11.808], [0.06, 3.798, 13.109], [5.992, 8.92, 13.583], [3.748, 1.232, 14.095], [6.281, 2.512, 13.228], [10.325, 9.751, 12.516], [9.028, 3.445, 14.1], [8.153, 6.253, 14.248], [3.543, 6.067, 14.898], [4.086, 7.699, 15.469], [4.494, 6.118, 13.89], [3.985, 10.882, 15.531], [2.191, 9.281, 16.984], [8.186, 4.091, 10.531], [2.534, 10.531, 16.531], [7.439, 8.566, 15.282], [4.949, 7.42, 13.796]]}, "run_times": ["melt and quench of 2 cells with the learned potential PET-MAD, 64 runs (164 atoms): 2,180 to 7,327 s each on 4 vCPUs (AMD EPYC, Intel Xeon).", "r²SCAN relaxation, 128 runs (164 atoms): 112 to 1,046 s each on 16 vCPUs (AMD EPYC, Intel Xeon).", "HSE06 single point, 4 runs (164 atoms): 366 to 703 s each on 16 vCPUs (AMD EPYC)."]}